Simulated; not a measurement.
{"formula": "Ti4GeSi7", "space_group": "I2_12_12_1", "property": "core-level binding energy in X-ray photoemission", "of": {"line": "Ge 3d5/2"}, "method": {"name": "HSE06 without the valence electrons' spin–orbit coupling, with a core electron lifted to the Fermi level on one atom in a supercell of 24 atoms, and the valence electrons relaxed (ΔSCF)", "program": "dft", "known_error": "In our tests without moments, this calculation in HSE06 put 15 measured lines of elements past Ti too low by 0.4 to 2.8 eV, so only differences between one element's crystals should be set against measurements."}, "notes": ["The energies are the calculation's own, with no measured line to set their scale. In the supercell, the DFT code's search for a lower state of the electrons was off. Satellites, vibrations and surfaces are left out."], "values": {"binding_energy_from_the_fermi_level_eV": 28.62, "counted_from": "the Fermi level"}, "structure": {"cell": {"a": 8.28, "b": 8.553, "c": 9.618}, "sites": [["Ti", "4a", 0.2494, 0, 0.25], ["Ti", "4b", 0.25, 0.5006, 0], ["Ti", "4c", 0, 0.25, 0.3747], ["Ti", "4c", 0, 0.25, 0.8766], ["Ge", "4a", 0.5862, 0, 0.25], ["Si", "4a", 0.9164, 0, 0.25], ["Si", "8d", 0.0894, 0.0015, 0.0031], ["Si", "8d", 0.1624, 0.2509, 0.1257], ["Si", "8d", 0.1633, 0.2461, 0.6218]], "relaxed_in": "r²SCAN", "starting_structure": "an ordered model of a disordered alloy, made by putting other elements into a structure from the Materials Project or the Crystallography Open Database and relaxing it with the learned potential PET-OMat"}, "ground_state": {"method": "r²SCAN", "program": "dft", "energy_above_hull_meV_per_atom": 45, "magnetic_order": "none"}, "notes_on_the_results": {"notes": ["The same calculation in plain r²SCAN gives 29.43 eV. Part of that difference is the core's own, and alike in all of the element's crystals."]}, "run_times": {"this_property": ["HSE06 single point (24 atoms, 4×4×4 k-mesh): 4.5 min on 16 vCPUs (AMD EPYC).", "HSE06 ΔSCF core-level binding energy from a ground state and a spin-polarised core-hole run (24 atoms, 4×4×4 k-mesh): 17 min on 16 vCPUs (AMD EPYC).", "r²SCAN single point (24 atoms, 4×4×4 k-mesh): 21 s on 4 vCPUs (AMD EPYC).", "r²SCAN ΔSCF core-level binding energy from a ground state and a spin-polarised core-hole run (24 atoms, 4×4×4 k-mesh): 55 s on 16 vCPUs (AMD EPYC).", "Together these used 6.1 vCPU-hours."]}}